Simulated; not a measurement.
{"material": "AuSn with Ag on 4 of 10 Au sites and Ga on 1 of 10 Sn sites", "family": "alloyed compounds of solder joints and wire bonds", "design": {"compound": "AuSn", "pad_additive": "Ag", "pad_percent": 40, "solder_additive": "Ga", "solder_percent": 10}, "formula": "Au6Ag4Sn9Ga", "started_from": "a measured structure of the plain compound (Zeitschrift für Physikalische Chemie, Abteilung B: Chemie der Elementarprozesse, Aufbau der Materie 14, 91, 1931; Crystallography Open Database 1510301)", "space_group_of_that_start": "P6_3/mmc", "method": "r²SCAN, at 0 K, with the cell and atoms relaxed and without spin–orbit coupling", "check_against_measurements": {"summary": "For plain compounds the change of volume passed its check against diffraction, where differences between two missed by 1.6 percentage points (root mean square, 106 crystals), or 2.1 for those of Fe and Co (19). So did an additive's effect on it in alloys without Fe or Co, missing by 0.8 in 10 series. The heat was compared with calorimetry on 52 crystals, and on 11 additions, whose effects it missed by 3.7 kJ for each mole of atoms, against a bar of 2.5, and the energy above rivals is unchecked.", "properties": {"change of volume": {"bar": "missed, with an error in an additive's effect of 1.01 percentage points in alloys with Fe or Co, the only ones that missed, against a bar of 1 and 1.7 for predicting no change", "least_change_taken_as_resolved": "2.2 percentage points"}, "heat of reaction": {"bar": "missed, with an error in a change of 11 kJ for each mole of atoms, against a bar of 8 and 27 for predicting no change", "least_change_taken_as_resolved": "11.1 kJ/mol of atoms"}}}, "warnings": "The compound is in the lowest of the ordered structures that were tried, which isn't always the one that is known, and it may form only when hot or under pressure. Most measured compounds of Cu, Ni, Fe and Co give out more heat than is calculated, so a positive heat needn't mean that one doesn't form. The rivals are the elements and a list of binary compounds, calculated in the same way, with no solid solutions or ternary compounds. Phonons aren't tested.", "volume_change_on_forming_from_the_solid_elements_percent": 2.45, "heat_of_formation_kJ_per_mole_of_atoms": -11.34, "energy_above_its_rivals_kJ_per_mole_of_atoms": 2.69, "rivals_lowest_mixture_by_shares_of_the_atoms": {"Ag": 0.2, "AuGa2": 0.075, "AuSn": 0.2, "AuSn2": 0.525}, "largest_move_of_an_atom_on_relaxing_angstrom": 0.39, "largest_strain_of_the_cells_shape_percent": 1.5, "passes_the_test_of_stability": true, "test_of_stability": "On relaxing, no atom moves by over 0.6 Å and the cell's shape strains by at most 12%. The crystal also lies at most 5 kJ for each mole of atoms above its rivals, or, if the compound without additives already lies above its own rivals, at most 5 kJ more than that.", "volume_cubic_angstrom_per_atom": 22.624, "density_g_per_cm3": 10.097, "structure_before_relaxing": {"cell_angstrom": [[7.047, 0.0, 0.0], [-0.0, 7.5232, 0.0], [-0.354, -3.7616, 8.5509]], "symbols": ["Ag", "Au", "Ga", "Sn", "Ag", "Au", "Sn", "Sn", "Au", "Au", "Sn", "Sn", "Ag", "Au", "Sn", "Sn", "Ag", "Au", "Sn", "Sn"], "fractional_positions": [[0.8, 0.4, 0.8], [0.5, 0.5, -0.0], [0.45, 0.18333, 0.7], [0.15, 0.61667, 0.9], [0.6, 0.8, 0.6], [0.3, 0.9, 0.8], [0.25, 0.58333, 0.5], [0.95, 0.01667, 0.7], [0.0, 0.0, 0.0], [0.7, 0.1, 0.2], [0.65, 0.78333, 0.9], [0.35, 0.21667, 0.1], [0.4, 0.2, 0.4], [0.1, 0.3, 0.6], [0.05, 0.98333, 0.3], [0.75, 0.41667, 0.5], [0.2, 0.6, 0.2], [0.9, 0.7, 0.4], [0.85, 0.38333, 0.1], [0.55, 0.81667, 0.3]]}, "structure_after_relaxing": {"cell_angstrom": [[7.076, 0.007, -0.0723], [0.008, 7.4532, -0.0006], [-0.4472, -3.7279, 8.5845]], "symbols": ["Ag", "Au", "Ga", "Sn", "Ag", "Au", "Sn", "Sn", "Au", "Au", "Sn", "Sn", "Ag", "Au", "Sn", "Sn", "Ag", "Au", "Sn", "Sn"], "fractional_positions": [[0.76947, 0.37315, 0.77535], [0.49423, 0.49009, -0.00779], [0.41018, 0.19293, 0.72713], [0.14451, 0.61045, 0.89626], [0.59627, 0.84308, 0.59514], [0.3092, 0.89716, 0.79782], [0.25216, 0.58111, 0.50468], [0.96691, 0.01227, 0.69763], [0.00038, -0.00463, 4e-05], [0.69444, 0.10762, 0.20216], [0.64731, 0.78268, 0.89991], [0.35203, 0.20889, 0.10038], [0.42528, 0.19078, 0.43484], [0.10138, 0.30398, 0.60371], [0.04875, 0.99341, 0.30571], [0.76272, 0.42607, 0.49165], [0.2053, 0.59937, 0.20211], [0.90531, 0.70171, 0.39873], [0.84666, 0.38305, 0.09496], [0.56757, 0.80688, 0.27954]]}, "additives_sites": "One ordered arrangement, the lowest that the learned potential PET-MAD found on relaxing candidates. It also gave the starting volume.", "run_times": ["search of arrangements with the learned potential PET-MAD (20 atoms): 86 s on 16 vCPUs (AMD EPYC).", "r²SCAN relaxation of the cell, 2 runs (20 atoms): 584 to 1,628 s each on 16 vCPUs (AMD EPYC).", "r²SCAN bands in the DFT code (20 atoms): 229 s on 16 vCPUs (Intel Xeon)."]}